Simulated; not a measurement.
{"material": "amorphous SiO₂/largely crystalline HfO₂ with an oxide layer of Zr, at 10.9×10¹⁴ cations/cm²", "family": "thinner and thicker dipole layers between amorphous silica and largely crystalline hafnia", "design": {"dopant": "Zr", "codopant": null, "share": 50, "cations": 12}, "added_cations_1e14_per_cm2": {"Zr": 10.88}, "method": "Learned potentials made this structure. NEP89 quenched the two films, and PET-MAD relaxed them, and then, with every mass set to 25 u, melted the middle of the stack at 5000 K, held it at 3200 K for 4.5 ps, cooled it to 1400 K in 9 ps and then to 100 K, and relaxed it. r²SCAN at 500 eV (PAW, Γ point, dipole correction) then relaxed it for up to 12 steps, towards 0.12 eV/Å. Atoms tagged 0 stayed where the potentials put them, and those tagged 2 moved as one body. The undoped stacks' and crystalline oxides' values were calculated beforehand in the DFT code, with the same PAW files. A threshold shift is the vacuum step of a blank, which is the same stack with a layer of HfO₂, less this stack's. The blank's layer has as many cations as this one. What HSE06 adds to the blank is taken from a blank with eight. No cell was tested for whether bonds still join the silica to the hafnia.", "check_against_measurements": "At this dose the method failed its check. With La, Al and Y, mean shifts from the blank were 0.37 V off, where predicting no shift gives 0.29, though the three came out in the measured order. From the stack with no layer, which wasn't the check's zero, they were 0.20 V off. The measured values were interpolated or scaled from other doses, and the other elements and quantities are unchecked at this one. No measured shift was compared for Zr.", "limits": "There is no silicon channel, gate metal or fixed charge, and the layer was put at the interface by hand. The potentials have no explicit long-range electrostatics. PET-MAD's energies favour large dipoles more than r²SCAN's do, so it probably exaggerates differences between layers. The slab's free faces can set its gap. The melt's height is fixed by an assumed volume for each oxide, which the added thickness mostly repeats.", "note": "This is one small glass. Its step scatters from glass to glass by 0.6 to 1.2 V, depending on the layer, so only the mean of many is a prediction. A state's shares are as the DFT code divides it among the atoms, and another division would give other shares.", "zero_of_the_shifts": "The blank only adds HfO₂ to HfO₂, which should shift nothing, yet its vacuum step lies 0.41 ± 0.05 V from that of the stack with no layer, for an unknown cause. So the zero of these shifts is unsure by about that much, and those from the blank were mostly more negative than the measured ones. This layer's mean shift is negative from the blank and positive from the stack with no layer, so the calculation doesn't show which way it moves a threshold.", "threshold_shift_of_all_cells_V": {"mean": -0.118, "standard_error": 0.066, "cells": 128, "mean_from_the_stack_with_no_layer": 0.292}, "r2SCAN": {"vacuum_step_hafnia_less_silica_eV": -0.846, "slab_gap_eV": 3.817, "highest_filled_state_shares": {"O": 0.95, "Si": 0.0, "Hf": 0.05, "Zr": 0.0}, "lowest_empty_state_shares": {"O": 0.34, "Si": 0.0, "Hf": 0.05, "Zr": 0.61}, "threshold_shift_V": -0.39, "largest_force_left_eV_per_angstrom": 0.104, "dopants": {"Zr": {"effective_coordination_number": 5.3, "oxygen_bond_angstrom": 2.081, "share_of_its_oxygens_on_Si": 0.24, "share_of_its_oxygens_on_Hf": 0.42}}, "Si_O_Si_bridges": 43, "oxygens_on_one_Si": 9, "O_O_bonds": 0}, "structure_from_the_learned_potentials": {"cell_angstrom": [10.5, 10.5, 31.0], "elements": "O Si O O Si Si O O O O O Si O Si O Si O O Si O O O O Si Si O Si O Si O Si O O O Si Si O O Si O O O Si O Si O Si Si Si O O O Si Si O O O Si O O O O O O O Si O O O O O O O O O Hf Hf O O O O O O O O Hf O O O O O O O Hf O O O O O O Hf Hf O O O O Hf O Hf Hf O O O Hf Hf O O O O Hf O O O Hf O Hf O O O Hf Hf Hf O Hf O Hf O Hf Hf Hf Hf O O Hf O O O O O Zr O O O O Zr O Zr O O O O O O O Zr O Zr O Zr Zr O Zr Zr Zr O Zr Zr O O O", "tags": "100000110010011000101101101111001010101110010001001100001110001000001010212211122222122112221212211112211111122111121221112122222222221111221111111111111111111111111111111111111111", "positions_angstrom": [[8.327, 9.501, 9.838], [5.124, 1.172, 6.447], [5.323, 3.706, 8.785], [8.865, 1.651, 6.15], [7.66, 2.62, 6.669], [10.136, 1.412, 7.12], [9.464, 9.275, 16.29], [3.979, 0.434, 10.61], [8.237, 4.099, 6.416], [4.528, 6.225, 8.791], [10.483, 8.954, 12.234], [8.641, 9.618, 8.277], [7.549, 8.554, 5.425], [4.596, 1.896, 14.353], [1.889, 2.778, 12.01], [0.167, 6.698, 8.811], [8.772, 8.165, 7.575], [3.753, 8.69, 9.252], [3.001, 10.05, 9.652], [9.89, 0.076, 7.998], [10.494, 6.597, 15.569], [5.058, 1.301, 12.913], [0.75, 8.021, 8.015], [9.685, 7.638, 11.761], [1.56, 9.334, 12.18], [2.434, 0.303, 8.311], [7.198, 8.832, 10.788], [8.08, 7.921, 11.787], [1.952, 4.094, 11.05], [3.178, 4.046, 9.998], [5.025, 7.752, 8.836], [9.002, 6.321, 5.607], [6.128, 1.838, 10.525], [10.246, 2.674, 8.149], [1.672, 1.813, 13.27], [6.013, 2.256, 8.982], [1.766, 0.272, 12.877], [3.163, 4.462, 7.388], [10.17, 2.706, 9.772], [2.217, 5.42, 11.887], [6.295, 9.922, 11.569], [3.552, 1.296, 6.067], [1.809, 5.321, 7.086], [2.479, 8.2, 12.896], [9.44, 5.14, 6.635], [1.423, 5.681, 8.638], [2.34, 0.419, 6.701], [9.411, 6.115, 14.388], [8.935, 7.883, 5.966], [7.305, 10.165, 7.552], [1.796, 9.566, 10.588], [2.94, 2.124, 14.271], [4.047, 4.688, 8.78], [1.264, 8.144, 6.466], [5.156, 1.198, 8.085], [0.493, 4.634, 6.365], [6.205, 7.891, 9.925], [5.349, 0.734, 11.429], [9.512, 1.688, 10.683], [9.471, 5.82, 8.113], [0.996, 1.225, 6.295], [10.416, 8.448, 5.562], [0.408, 1.994, 14.297], [2.024, 6.709, 6.219], [6.22, 2.295, 5.957], [6.49, 9.203, 6.504], [7.465, 2.416, 8.273], [5.609, 8.139, 7.36], [10.221, 7.084, 10.316], [2.268, 9.375, 6.178], [0.501, 3.972, 10.288], [5.518, 10.246, 5.77], [4.345, 5.063, 25.525], [0.378, 4.487, 21.802], [6.829, 10.312, 23.757], [8.304, 3.313, 25.144], [6.715, 4.94, 20.344], [5.204, 10.491, 19.95], [5.805, 2.057, 18.074], [1.58, 3.309, 23.758], [4.347, 8.561, 25.521], [6.826, 3.314, 23.761], [9.552, 3.321, 23.557], [4.348, 1.562, 25.522], [1.869, 9.793, 15.757], [5.714, 5.063, 24.052], [4.305, 10.314, 23.564], [10.425, 3.21, 19.632], [5.352, 1.656, 21.874], [1.58, 6.809, 23.76], [1.905, 1.557, 25.572], [9.599, 1.564, 25.51], [5.678, 6.706, 19.781], [0.466, 5.06, 24.043], [4.491, 0.814, 15.575], [7.159, 8.564, 25.572], [1.904, 5.057, 25.573], [0.145, 1.519, 21.831], [2.986, 8.532, 21.865], [2.366, 10.275, 19.997], [1.253, 1.453, 20.075], [0.469, 8.558, 24.041], [4.301, 6.815, 23.566], [2.94, 5.183, 21.3], [4.99, 4.835, 17.216], [3.203, 7.399, 19.641], [6.502, 1.647, 20.09], [8.749, 1.888, 16.993], [6.444, 8.772, 19.753], [0.47, 1.559, 24.04], [7.16, 1.562, 25.571], [2.582, 3.253, 16.666], [8.084, 4.82, 21.673], [9.244, 10.19, 21.494], [3.854, 3.336, 21.55], [1.905, 8.56, 25.572], [0.474, 6.736, 20.495], [6.828, 6.812, 23.762], [1.582, 10.31, 23.755], [9.396, 7.152, 19.296], [5.559, 8.575, 21.695], [2.783, 1.585, 21.688], [9.598, 5.065, 25.517], [9.282, 3.238, 21.462], [9.6, 8.561, 25.512], [8.305, 6.811, 25.145], [4.3, 3.318, 23.566], [9.552, 6.813, 23.556], [7.158, 5.062, 25.575], [3.05, 3.308, 25.15], [8.306, 10.311, 25.142], [5.717, 1.562, 24.05], [9.555, 10.313, 23.556], [3.052, 10.308, 25.148], [0.33, 8.981, 21.863], [4.212, 6.88, 21.416], [2.558, 3.067, 19.749], [1.284, 4.89, 20.046], [3.052, 6.808, 25.15], [5.718, 8.563, 24.05], [3.898, 10.386, 21.508], [5.394, 5.136, 21.944], [8.091, 5.645, 18.962], [1.589, 8.46, 20.363], [7.825, 4.242, 16.364], [0.354, 8.411, 18.461], [2.798, 5.147, 18.394], [2.228, 5.321, 14.78], [4.96, 5.88, 13.914], [9.282, 0.163, 17.808], [7.809, 3.223, 19.632], [2.524, 7.132, 16.794], [3.46, 1.129, 17.884], [7.415, 0.093, 18.955], [6.057, 5.091, 15.45], [9.256, 4.518, 14.151], [3.987, 3.224, 18.131], [0.731, 1.02, 17.729], [6.816, 10.034, 16.104], [7.936, 8.146, 18.18], [0.045, 5.52, 18.302], [5.781, 6.984, 16.353], [10.067, 0.177, 19.746], [5.197, 3.482, 20.008], [1.6, 5.094, 16.628], [8.043, 1.39, 21.444], [0.824, 8.342, 16.449], [8.344, 8.486, 20.664], [4.233, 6.793, 17.875], [7.413, 8.208, 16.254], [5.179, 8.764, 18.074], [9.336, 2.903, 15.239], [8.986, 3.997, 18.036], [3.107, 6.318, 13.393], [7.963, 6.721, 14.859], [5.372, 0.241, 17.361], [2.209, 1.184, 16.353], [10.497, 3.746, 16.519], [5.449, 3.19, 14.784], [9.946, 6.576, 12.939]]}, "structure_after_r2SCAN": {"cell_angstrom": [10.5, 10.5, 31.0], "elements": "O Si O O Si Si O O O O O Si O Si O Si O O Si O O O O Si Si O Si O Si O Si O O O Si Si O O Si O O O Si O Si O Si Si Si O O O Si Si O O O Si O O O O O O O Si O O O O O O O O O Hf Hf O O O O O O O O Hf O O O O O O O Hf O O O O O O Hf Hf O O O O Hf O Hf Hf O O O Hf Hf O O O O Hf O O O Hf O Hf O O O Hf Hf Hf O Hf O Hf O Hf Hf Hf Hf O O Hf O O O O O Zr O O O O Zr O Zr O O O O O O O Zr O Zr O Zr Zr O Zr Zr Zr O Zr Zr O O O", "tags": "100000110010011000101101101111001010101110010001001100001110001000001010212211122222122112221212211112211111122111121221112122222222221111221111111111111111111111111111111111111111", "positions_angstrom": [[8.316, 9.517, 9.837], [5.124, 1.172, 6.447], [5.323, 3.706, 8.785], [8.865, 1.651, 6.15], [7.66, 2.62, 6.669], [10.136, 1.412, 7.12], [9.319, 9.264, 16.114], [3.944, 0.43, 10.598], [8.237, 4.099, 6.416], [4.528, 6.225, 8.791], [10.413, 8.993, 12.195], [8.641, 9.618, 8.277], [7.549, 8.554, 5.425], [4.492, 1.904, 14.288], [1.812, 2.809, 11.918], [0.167, 6.698, 8.811], [8.772, 8.165, 7.575], [3.753, 8.69, 9.252], [2.979, 10.038, 9.643], [9.89, 0.076, 7.998], [10.343, 6.539, 15.493], [5.019, 1.288, 12.88], [0.75, 8.021, 8.015], [9.653, 7.65, 11.735], [1.49, 9.367, 12.129], [2.434, 0.303, 8.311], [7.181, 8.838, 10.774], [8.049, 7.913, 11.764], [1.901, 4.137, 10.991], [3.153, 4.045, 9.973], [5.025, 7.752, 8.836], [9.002, 6.321, 5.607], [6.114, 1.824, 10.517], [10.246, 2.674, 8.149], [1.591, 1.85, 13.179], [6.013, 2.256, 8.982], [1.711, 0.316, 12.774], [3.163, 4.462, 7.388], [10.089, 2.77, 9.765], [2.148, 5.486, 11.792], [6.262, 9.914, 11.549], [3.552, 1.296, 6.067], [1.809, 5.321, 7.086], [2.404, 8.251, 12.861], [9.44, 5.14, 6.635], [1.423, 5.681, 8.638], [2.34, 0.419, 6.701], [9.292, 6.079, 14.291], [8.935, 7.883, 5.966], [7.305, 10.165, 7.552], [1.744, 9.554, 10.535], [2.857, 2.17, 14.159], [4.047, 4.688, 8.78], [1.264, 8.144, 6.466], [5.156, 1.198, 8.085], [0.493, 4.634, 6.365], [6.204, 7.885, 9.915], [5.314, 0.726, 11.408], [9.345, 1.826, 10.687], [9.471, 5.82, 8.113], [0.996, 1.225, 6.295], [10.416, 8.448, 5.562], [0.328, 1.999, 14.2], [2.024, 6.709, 6.219], [6.22, 2.295, 5.957], [6.49, 9.203, 6.504], [7.465, 2.416, 8.273], [5.609, 8.139, 7.36], [10.201, 7.101, 10.297], [2.268, 9.375, 6.178], [0.438, 4.031, 10.248], [5.518, 10.246, 5.77], [4.164, 5.054, 25.357], [0.2, 4.489, 21.635], [6.648, 10.303, 23.589], [8.123, 3.303, 24.976], [6.557, 4.93, 20.179], [5.039, 10.487, 19.782], [5.648, 2.072, 17.927], [1.398, 3.3, 23.59], [4.166, 8.552, 25.354], [6.645, 3.304, 23.594], [9.37, 3.312, 23.389], [4.166, 1.553, 25.354], [1.687, 9.822, 15.606], [5.533, 5.054, 23.884], [4.123, 10.305, 23.397], [10.264, 3.209, 19.469], [5.17, 1.646, 21.706], [1.398, 6.8, 23.593], [1.724, 1.548, 25.404], [9.418, 1.555, 25.342], [5.525, 6.703, 19.618], [0.284, 5.05, 23.876], [4.333, 0.811, 15.48], [6.978, 8.554, 25.405], [1.723, 5.048, 25.406], [-0.026, 1.503, 21.662], [2.816, 8.513, 21.71], [2.198, 10.258, 19.842], [1.093, 1.443, 19.892], [0.288, 8.549, 23.873], [4.119, 6.805, 23.398], [2.772, 5.179, 21.143], [4.858, 4.842, 17.09], [3.042, 7.38, 19.484], [6.338, 1.647, 19.94], [8.619, 1.864, 16.824], [6.278, 8.761, 19.6], [0.288, 1.549, 23.873], [6.978, 1.552, 25.404], [2.429, 3.252, 16.525], [7.906, 4.792, 21.518], [9.086, 10.187, 21.339], [3.677, 3.321, 21.39], [1.724, 8.551, 25.404], [0.305, 6.74, 20.33], [6.647, 6.803, 23.594], [1.4, 10.301, 23.588], [9.23, 7.162, 19.133], [5.384, 8.578, 21.525], [2.61, 1.57, 21.52], [9.416, 5.055, 25.35], [9.114, 3.222, 21.3], [9.418, 8.552, 25.345], [8.124, 6.801, 24.977], [4.118, 3.308, 23.399], [9.371, 6.804, 23.388], [6.976, 5.053, 25.407], [2.869, 3.299, 24.983], [8.124, 10.302, 24.974], [5.535, 1.552, 23.882], [9.374, 10.304, 23.388], [2.87, 10.299, 24.98], [0.158, 8.976, 21.69], [4.047, 6.861, 21.254], [2.39, 3.074, 19.603], [1.118, 4.894, 19.892], [2.87, 6.799, 24.983], [5.536, 8.554, 23.882], [3.724, 10.374, 21.346], [5.23, 5.135, 21.775], [7.951, 5.639, 18.812], [1.436, 8.444, 20.209], [7.709, 4.23, 16.216], [0.189, 8.428, 18.292], [2.648, 5.149, 18.233], [2.098, 5.3, 14.647], [4.862, 5.889, 13.811], [9.12, 0.139, 17.658], [7.648, 3.213, 19.469], [2.394, 7.144, 16.617], [3.303, 1.143, 17.768], [7.227, 0.09, 18.772], [5.958, 5.091, 15.346], [9.111, 4.497, 13.988], [3.834, 3.24, 17.989], [0.586, 1.026, 17.61], [6.649, 10.041, 15.981], [7.797, 8.156, 17.997], [-0.102, 5.514, 18.146], [5.679, 6.984, 16.233], [9.882, 0.184, 19.583], [5.034, 3.476, 19.862], [1.442, 5.088, 16.487], [7.868, 1.378, 21.28], [0.684, 8.338, 16.293], [8.179, 8.49, 20.484], [4.095, 6.795, 17.721], [7.289, 8.229, 16.068], [5.001, 8.756, 17.937], [9.189, 2.879, 15.079], [8.854, 3.988, 17.891], [3.018, 6.352, 13.336], [7.838, 6.7, 14.702], [5.22, 0.239, 17.268], [2.056, 1.196, 16.232], [10.35, 3.732, 16.36], [5.343, 3.194, 14.708], [9.933, 6.587, 12.896]]}, "run_times": ["melt and quench of 2 cells with the learned potential PET-MAD, 64 runs (180 atoms): 3,702 to 5,894 s each on 4 vCPUs (AMD EPYC, Intel Xeon).", "r²SCAN relaxation, 128 runs (180 atoms): 91 to 1,520 s each on 16 vCPUs (AMD EPYC, Intel Xeon).", "HSE06 single point, 4 runs (180 atoms): 464 to 622 s each on 16 vCPUs (AMD EPYC)."]}